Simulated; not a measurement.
{"subject": "Diffusion of Sn along the Σ5 (001) twist boundary of Ir (fcc)", "series": ["Solutes and the host's own atoms diffusing along the Σ5 (001) twist boundary of Ir (fcc), in which the moving element changes", "Diffusion of Sn along grain boundaries of Ir (fcc), in which the boundary changes", "Diffusion of Sn along the Σ5 (001) twist boundary of metals, in which the host changes"], "method": "Plane-wave PAW r²SCAN, at a cutoff of 570 eV, with no spin–orbit coupling, zero-point energy, tunnelling or entropy. The periodic cell has 140 sites and one defect, 8.6 Å from its images. Its size is fixed, as are the atoms at its second boundary, 13.7 Å away. The perfect crystal's cell has 108 sites, and meshes that are about as dense. A learned potential proposed the defect's forms and the hops between them, some of several atoms at once, within about 4.5 Å of the boundary. An optimiser of ours then relaxed on r²SCAN's forces the forms that might be lowest, and the forms and saddles of the lowest routes, aiming at 0.03 eV/Å, on 5 k-points and with a Gaussian smearing of 0.25 eV. Those runs had no spin. It passed by those of the host's hops that the potential, corrected by the case's DFT results, put about 0.3 eV or more under their route's top. Hops in which atoms pass from site to site in a ring round the cell were left out. Each relaxed hop was traced from end to end, in steps that move no atom by more than about 1 Å, so a short one may have no points but its ends and its top. No frequencies were calculated. Each energy is a single point on 28 k-points, with a search for lower electronic states, extrapolated from a smearing of 0.15 eV. There the program solves a few k-points and interpolates to the rest, and the search's trials take a coarser mesh. The other methods are such single points on r²SCAN's deciding structures, on 28 k-points, scaled to their own volume of Ir: PBEsol (330 eV, lengths × 0.9959) and RPBE (330 eV, lengths × 1.011). Lengths, charges and moments are r²SCAN's. A route is a chain of hops that carries Sn on without end, at least partly along the named direction, and its migration barrier is its highest point over that defect's lowest form. A guest and its vacancy or extra atom travel together, within about half the cell's width, so routes on which they part are left out. Each activation energy counts from the lowest state in its own cell, so where the boundary binds the mover it can have a higher one than the crystal and still carry more. An activation energy adds the cost of forming that defect from the lowest state of Sn in the same cell, with the host's atoms taken from or given to the perfect crystal.", "known_errors": "In random cases without a gap, a second search, twice as hard and on another potential, changed the easiest direction's value by 0.03 eV on average (2% of the mean value), and by over 0.1 eV in 4 of 32, and the other direction's by 0.02 eV on average (1% of the mean value), and by over 0.1 eV in 3 of 32. In tests, mostly of metals' grain boundaries, a new search in a cell of about twice the area changed the easiest direction's value by 0.15 eV on average (8% of the mean value), and by over 0.1 eV in 7 of 12, and the other direction's by 0.13 eV on average (6% of the mean value), and by over 0.1 eV in 3 of 11. One ordered boundary or interface at 0 K isn't a real one, which is more disordered and has many routes.", "lab_check": "This sort missed its lab check, of activation energies in metals. Differences between guests in one metal were off by 0.41 eV, or 148% of their measured size. Differences between metals' self-diffusion were off by 0.50 eV, or 54% of their measured size. Most guests' measurements are of the triple product, which includes segregation, and were compared with the route's top over the guest in the perfect crystal. The median of three of our higher-energy boundaries stood for a polycrystal. Each was taken in its easiest direction, though a real polycrystal needs the harder ones too.", "clean_boundary": {"method": "r²SCAN", "crystal": "fcc", "sigma": 5, "disorientation_deg": 36.87, "energy_J_m2": 1.34, "excess_volume_A": 0.26, "work_of_separation_J_m2": 4.97, "roomiest_hole_radius_A": 2.02, "roomiest_hole_radius_in_the_bulk_A": 1.92, "repeat_in_coincidence_cells": 1, "found_by": "A search of 1,067 trials on interatomic potentials, ranked by the learned PET-MAD, varied the grains' slide, the boundary's number of atoms and its repeat, at the crystal's composition. r²SCAN relaxed the lowest candidates, and this is the lowest of those that ended soundly, or the simplest that ties with it."}, "in_the_perfect_crystal": [{"defect": "Sn on a site", "searched": {"PET-MAD": {"starts": 5, "forms": 1}, "r²SCAN": {"forms": 1}}, "forms": [{"form": "A", "Sn": {"neighbours_A": {"Ir": [2.76, 2.76, 2.76, 2.76, 2.76, 2.76, 2.76, 2.76, 2.76, 2.76, 2.76, 2.76]}, "next_atom_beyond_those_A": 3.84, "Voronoi_volume_A3": 14.9, "from_the_nearest_Ir_site_A": 0.0, "Bader_charge_e": 1.2}, "over_the_lowest_form_eV": {"r²SCAN": 0.0}}], "lowest_form_over_the_lowest_state_of_Sn_here_eV": {"r²SCAN": 0.0, "PBEsol": 0.0, "RPBE": 0.0}}, {"defect": "Sn in place of Ir, with one Ir vacancy", "searched": {"PET-MAD": {"starts": 20, "forms": 4, "paths": 8}, "r²SCAN": {"forms": 2, "paths": 2}}, "forms": [{"form": "A", "Sn": {"neighbours_A": {"Ir": [2.68, 2.68, 2.68, 2.68, 2.76, 2.76, 2.85, 2.85, 2.85, 2.85, 2.92]}, "next_atom_beyond_those_A": 3.67, "Voronoi_volume_A3": 16.5, "from_the_nearest_Ir_site_A": 0.2, "Bader_charge_e": 1.15}, "emptiest_Ir_site_before_it_was_emptied": {"neighbours_A": {"Ir": [2.72, 2.72, 2.72, 2.72, 2.72, 2.72, 2.72, 2.72, 2.72, 2.72, 2.72, 2.72]}, "next_atom_beyond_those_A": 3.84, "Voronoi_volume_A3": 14.2}, "nearest_atom_to_that_site_now_A": 2.52, "Sn_to_that_A": 2.52, "over_the_lowest_form_eV": {"r²SCAN": 0.0}}, {"form": "B", "Sn": {"neighbours_A": {"Ir": [2.75, 2.76, 2.76, 2.76, 2.76, 2.77, 2.77, 2.77, 2.77, 2.77, 2.78, 2.78]}, "next_atom_beyond_those_A": 3.83, "Voronoi_volume_A3": 15.0, "from_the_nearest_Ir_site_A": 0.01, "Bader_charge_e": 1.18}, "emptiest_Ir_site_before_it_was_emptied": {"neighbours_A": {"Ir": [2.72, 2.72, 2.72, 2.72, 2.72, 2.72, 2.72, 2.72, 2.72, 2.72, 2.72, 2.72]}, "next_atom_beyond_those_A": 3.84, "Voronoi_volume_A3": 14.2}, "nearest_atom_to_that_site_now_A": 2.64, "Sn_to_that_A": 4.7, "over_the_lowest_form_eV": {"r²SCAN": 0.46}}], "lowest_form_over_the_lowest_state_of_Sn_here_eV": {"r²SCAN": 1.21, "PBEsol": 1.41, "RPBE": 1.12}, "main_hops": [{"hop": 1, "between_forms": ["A", "A"], "atoms_that_move_A": [["Sn", 2.32]], "Sn_at_the_top": {"neighbours_A": {"Ir": [2.5, 2.51, 2.51, 2.51]}, "next_atom_beyond_those_A": 3.02, "Voronoi_volume_A3": 18.4, "Bader_charge_e": 1.15}, "top_over_its_two_ends_eV": {"r²SCAN": [0.81, 0.81]}, "top_over_the_lowest_form_eV": {"r²SCAN": 0.81}}, {"hop": 2, "between_forms": ["A", "B"], "atoms_that_move_A": [["Ir", 2.61]], "Ir_at_the_top": {"neighbours_A": {"Ir": [2.48, 2.49, 2.49, 2.5, 2.87, 2.91, 2.94, 2.95]}, "next_atom_beyond_those_A": 3.42, "Voronoi_volume_A3": 17.7, "Bader_charge_e": 0.06}, "top_over_its_two_ends_eV": {"r²SCAN": [2.67, 2.21]}, "top_over_the_lowest_form_eV": {"r²SCAN": 2.67}}], "lowest_route_in_any_direction": {"hops_in_a_repeat": 7, "repeat_A": 2.72, "highest_hop": 2, "migration_barrier_eV": {"r²SCAN": 2.67, "PBEsol": 2.8, "RPBE": 2.5}}}, {"defect": "Sn as an interstitial, or on a site beside an interstitial Ir atom", "not_calculated": "The learned potential put this defect's forms, and any routes that it found, over 1 eV above another's."}], "at_the_boundary": [{"defect": "Sn on a site", "searched": {"PET-MAD": {"starts": 36, "forms": 20}, "r²SCAN": {"forms": 4}}, "forms": [{"form": "A", "Sn": {"height_A": 0.85, "neighbours_A": {"Ir": [2.8, 2.8, 2.8, 2.81, 2.82, 2.82, 2.82, 2.82, 2.91, 2.91, 2.91, 2.91]}, "next_atom_beyond_those_A": 3.84, "Voronoi_volume_A3": 16.7, "from_the_nearest_Ir_site_A": 0.01, "Bader_charge_e": 1.11}, "over_the_lowest_form_eV": {"r²SCAN": 0.0}}, {"form": "B", "Sn": {"height_A": 0.85, "neighbours_A": {"Ir": [2.8, 2.8, 2.8, 2.8, 2.82, 2.82, 2.82, 2.83, 2.91, 2.91, 2.91, 2.91]}, "next_atom_beyond_those_A": 3.84, "Voronoi_volume_A3": 16.6, "from_the_nearest_Ir_site_A": 0.02, "Bader_charge_e": 1.11}, "over_the_lowest_form_eV": {"r²SCAN": 0.04}}], "lowest_form_over_the_lowest_state_of_Sn_here_eV": {"r²SCAN": 0.0, "PBEsol": 0.0, "RPBE": 0.0}}, {"defect": "Sn in place of Ir, with one Ir vacancy", "searched": {"PET-MAD": {"starts": 292, "forms": 364, "paths": 1053}, "r²SCAN": {"forms": 32, "paths": 21, "further_tops_looked_at": 15}}, "forms": [{"form": "A", "Sn": {"height_A": 0.02, "neighbours_A": {"Ir": [2.6, 2.61, 2.77, 2.79]}, "next_atom_beyond_those_A": 3.15, "Voronoi_volume_A3": 20.2, "from_the_nearest_Ir_site_A": 1.23, "Bader_charge_e": 1.03}, "emptiest_Ir_site_before_it_was_emptied": {"height_A": 1.17, "neighbours_A": {"Ir": [2.5, 2.66, 2.66, 2.67, 2.67, 2.69, 2.69, 2.74, 2.75, 2.78]}, "next_atom_beyond_those_A": 3.48, "Voronoi_volume_A3": 15.0}, "nearest_atom_to_that_site_now_A": 1.29, "Sn_to_that_A": 1.29, "over_the_lowest_form_eV": {"r²SCAN": 0.0}}, {"form": "B", "Sn": {"height_A": 0.03, "neighbours_A": {"Ir": [2.61, 2.61, 2.77, 2.79]}, "next_atom_beyond_those_A": 3.15, "Voronoi_volume_A3": 20.2, "from_the_nearest_Ir_site_A": 1.23, "Bader_charge_e": 1.03}, "emptiest_Ir_site_before_it_was_emptied": {"height_A": 1.17, "neighbours_A": {"Ir": [2.5, 2.66, 2.66, 2.67, 2.67, 2.69, 2.69, 2.73, 2.76, 2.79]}, "next_atom_beyond_those_A": 3.48, "Voronoi_volume_A3": 15.0}, "nearest_atom_to_that_site_now_A": 1.29, "Sn_to_that_A": 1.29, "over_the_lowest_form_eV": {"r²SCAN": 0.03}}, {"form": "C", "Sn": {"height_A": 0.81, "neighbours_A": {"Ir": [2.57, 2.57, 2.71, 2.71, 2.74, 2.83, 2.94, 2.98, 3.14]}, "next_atom_beyond_those_A": 3.32, "Voronoi_volume_A3": 18.2, "from_the_nearest_Ir_site_A": 1.19, "Bader_charge_e": 1.06}, "emptiest_Ir_site_before_it_was_emptied": {"height_A": 1.17, "neighbours_A": {"Ir": [2.5, 2.66, 2.66, 2.67, 2.67, 2.69, 2.69, 2.74, 2.75, 2.78]}, "next_atom_beyond_those_A": 3.48, "Voronoi_volume_A3": 15.0}, "nearest_atom_to_that_site_now_A": 1.66, "Sn_to_that_A": 1.66, "over_the_lowest_form_eV": {"r²SCAN": 0.42}}, {"form": "D", "Sn": {"height_A": 0.81, "neighbours_A": {"Ir": [2.57, 2.57, 2.71, 2.71, 2.74, 2.84, 2.94, 2.98, 3.13]}, "next_atom_beyond_those_A": 3.32, "Voronoi_volume_A3": 18.2, "from_the_nearest_Ir_site_A": 1.18, "Bader_charge_e": 1.06}, "emptiest_Ir_site_before_it_was_emptied": {"height_A": 1.17, "neighbours_A": {"Ir": [2.5, 2.66, 2.66, 2.67, 2.67, 2.69, 2.69, 2.73, 2.75, 2.79]}, "next_atom_beyond_those_A": 3.48, "Voronoi_volume_A3": 15.0}, "nearest_atom_to_that_site_now_A": 1.66, "Sn_to_that_A": 1.66, "over_the_lowest_form_eV": {"r²SCAN": 0.45}}, {"form": "E", "Sn": {"height_A": 1.06, "neighbours_A": {"Ir": [2.53, 2.7, 2.73, 2.75, 2.76, 2.78, 2.79, 2.8, 2.8, 2.89]}, "next_atom_beyond_those_A": 3.35, "Voronoi_volume_A3": 16.1, "from_the_nearest_Ir_site_A": 0.16, "Bader_charge_e": 1.09}, "emptiest_Ir_site_before_it_was_emptied": {"height_A": 1.17, "neighbours_A": {"Ir": [2.5, 2.66, 2.66, 2.67, 2.67, 2.69, 2.69, 2.73, 2.75, 2.79]}, "next_atom_beyond_those_A": 3.48, "Voronoi_volume_A3": 15.0}, "nearest_atom_to_that_site_now_A": 2.31, "Sn_to_that_A": 3.72, "over_the_lowest_form_eV": {"r²SCAN": 1.2}}, {"form": "F", "Sn": {"height_A": 1.08, "neighbours_A": {"Ir": [2.54, 2.73, 2.73, 2.74, 2.74, 2.74, 2.76, 2.77, 2.8, 2.86]}, "next_atom_beyond_those_A": 3.76, "Voronoi_volume_A3": 16.1, "from_the_nearest_Ir_site_A": 0.12, "Bader_charge_e": 1.06}, "emptiest_Ir_site_before_it_was_emptied": {"height_A": 1.17, "neighbours_A": {"Ir": [2.51, 2.66, 2.66, 2.67, 2.67, 2.69, 2.69, 2.74, 2.75, 2.78]}, "next_atom_beyond_those_A": 3.48, "Voronoi_volume_A3": 15.0}, "nearest_atom_to_that_site_now_A": 1.67, "Sn_to_that_A": 3.45, "host_atoms_well_off_their_sites": 1, "over_the_lowest_form_eV": {"r²SCAN": 1.31}}, {"form": "G", "Sn": {"height_A": 1.08, "neighbours_A": {"Ir": [2.53, 2.73, 2.74, 2.74, 2.74, 2.74, 2.76, 2.77, 2.8, 2.86]}, "next_atom_beyond_those_A": 3.76, "Voronoi_volume_A3": 16.1, "from_the_nearest_Ir_site_A": 0.13, "Bader_charge_e": 1.07}, "emptiest_Ir_site_before_it_was_emptied": {"height_A": 1.17, "neighbours_A": {"Ir": [2.51, 2.66, 2.66, 2.67, 2.67, 2.69, 2.69, 2.73, 2.75, 2.79]}, "next_atom_beyond_those_A": 3.49, "Voronoi_volume_A3": 15.0}, "nearest_atom_to_that_site_now_A": 1.67, "Sn_to_that_A": 3.45, "host_atoms_well_off_their_sites": 1, "over_the_lowest_form_eV": {"r²SCAN": 1.32}}, {"form": "H", "Sn": {"height_A": 1.11, "neighbours_A": {"Ir": [2.57, 2.72, 2.72, 2.73, 2.74, 2.74, 2.76, 2.83, 2.84, 2.86, 2.87]}, "next_atom_beyond_those_A": 3.77, "Voronoi_volume_A3": 15.5, "from_the_nearest_Ir_site_A": 0.1, "Bader_charge_e": 1.09}, "emptiest_Ir_site_before_it_was_emptied": {"height_A": 1.17, "neighbours_A": {"Ir": [2.5, 2.66, 2.66, 2.67, 2.67, 2.69, 2.69, 2.74, 2.75, 2.79]}, "next_atom_beyond_those_A": 3.48, "Voronoi_volume_A3": 15.0}, "nearest_atom_to_that_site_now_A": 1.59, "Sn_to_that_A": 3.77, "host_atoms_well_off_their_sites": 1, "over_the_lowest_form_eV": {"r²SCAN": 1.64}}, {"form": "I", "Sn": {"height_A": 1.11, "neighbours_A": {"Ir": [2.58, 2.7, 2.71, 2.74, 2.74, 2.75, 2.77, 2.81, 2.81, 2.83, 2.87]}, "next_atom_beyond_those_A": 3.77, "Voronoi_volume_A3": 15.4, "from_the_nearest_Ir_site_A": 0.09, "Bader_charge_e": 1.11}, "emptiest_Ir_site_before_it_was_emptied": {"height_A": 1.17, "neighbours_A": {"Ir": [2.5, 2.66, 2.66, 2.67, 2.67, 2.69, 2.69, 2.73, 2.75, 2.79]}, "next_atom_beyond_those_A": 3.48, "Voronoi_volume_A3": 15.0}, "nearest_atom_to_that_site_now_A": 1.57, "Sn_to_that_A": 3.83, "host_atoms_well_off_their_sites": 2, "over_the_lowest_form_eV": {"r²SCAN": 1.71}}], "lowest_form_over_the_lowest_state_of_Sn_here_eV": {"r²SCAN": 0.46, "PBEsol": 0.52, "RPBE": 0.34}, "main_hops": [{"hop": 1, "between_forms": ["C", "E"], "atoms_that_move_A": [["Ir", 2.17], ["Sn", 1.04]], "Sn_at_the_top": {"height_A": 1.02, "neighbours_A": {"Ir": [2.56, 2.64, 2.68, 2.75, 2.78, 2.79, 2.86, 2.95, 2.95, 3.12, 3.16]}, "next_atom_beyond_those_A": 3.53, "Voronoi_volume_A3": 16.6, "Bader_charge_e": 1.06}, "top_over_its_two_ends_eV": {"r²SCAN": [1.1, 0.32]}, "top_over_the_lowest_form_eV": {"r²SCAN": 1.51}}, {"hop": 2, "between_forms": ["H", "D"], "atoms_that_move_A": [["Ir", 2.08], ["Ir", 1.23], ["Sn", 1.08]], "Sn_at_the_top": {"height_A": 1.11, "neighbours_A": {"Ir": [2.57, 2.72, 2.72, 2.73, 2.74, 2.74, 2.76, 2.83, 2.84, 2.86, 2.87]}, "next_atom_beyond_those_A": 3.77, "Voronoi_volume_A3": 15.5, "Bader_charge_e": 1.09}, "top": "Its higher end, as no barrier was found between the two.", "top_over_its_two_ends_eV": {"r²SCAN": [0.0, 1.19]}, "top_over_the_lowest_form_eV": {"r²SCAN": 1.64}}, {"hop": 3, "between_forms": ["one that isn't listed", "one that isn't listed"], "atoms_that_move_A": [["Ir", 2.33], ["Sn", 0.88]], "Sn_at_the_top": {"height_A": 1.09, "neighbours_A": {"Ir": [2.55, 2.67, 2.73, 2.74, 2.76, 2.78, 2.79, 2.8, 2.85, 2.86]}, "next_atom_beyond_those_A": 3.62, "Voronoi_volume_A3": 16.1, "Bader_charge_e": 1.07}, "top_over_the_lowest_form_eV": {"r²SCAN": 1.96}}, {"hop": 4, "between_forms": ["one that isn't listed", "one that isn't listed"], "atoms_that_move_A": [["Ir", 2.33], ["Sn", 0.86]], "Sn_at_the_top": {"height_A": 1.1, "neighbours_A": {"Ir": [2.55, 2.67, 2.73, 2.74, 2.76, 2.78, 2.8, 2.8, 2.85, 2.86]}, "next_atom_beyond_those_A": 3.62, "Voronoi_volume_A3": 16.1, "Bader_charge_e": 1.07}, "top_over_the_lowest_form_eV": {"r²SCAN": 1.97}}, {"hop": 5, "between_forms": ["one that isn't listed", "one that isn't listed"], "atoms_that_move_A": [["Ir", 2.34], ["Sn", 0.86]], "Sn_at_the_top": {"height_A": 1.09, "neighbours_A": {"Ir": [2.55, 2.67, 2.73, 2.75, 2.76, 2.78, 2.79, 2.8, 2.86, 2.86]}, "next_atom_beyond_those_A": 3.62, "Voronoi_volume_A3": 16.1, "Bader_charge_e": 1.07}, "top_over_the_lowest_form_eV": {"r²SCAN": 1.97}}, {"hop": 6, "between_forms": ["one that isn't listed", "one that isn't listed"], "atoms_that_move_A": [["Ir", 2.34], ["Sn", 0.89]], "Sn_at_the_top": {"height_A": 1.1, "neighbours_A": {"Ir": [2.55, 2.67, 2.72, 2.74, 2.76, 2.78, 2.79, 2.8, 2.85, 2.86]}, "next_atom_beyond_those_A": 3.64, "Voronoi_volume_A3": 16.1, "Bader_charge_e": 1.07}, "top_over_the_lowest_form_eV": {"r²SCAN": 1.98}}, {"hop": 7, "between_forms": ["F", "H"], "atoms_that_move_A": [["Ir", 1.52]], "Ir_at_the_top": {"height_A": 0.96, "neighbours_A": {"Ir": [2.54, 2.54, 2.56, 2.59, 2.71, 2.72, 2.79]}, "next_atom_beyond_those_A": 3.14, "Voronoi_volume_A3": 16.6, "Bader_charge_e": 0.01}, "top_over_its_two_ends_eV": {"r²SCAN": [0.71, 0.38]}, "top_over_the_lowest_form_eV": {"r²SCAN": 2.02}}, {"hop": 8, "between_forms": ["one that isn't listed", "one that isn't listed"], "atoms_that_move_A": [["Ir", 1.53]], "Ir_at_the_top": {"height_A": 0.95, "neighbours_A": {"Ir": [2.54, 2.55, 2.56, 2.6, 2.7, 2.71, 2.81]}, "next_atom_beyond_those_A": 3.12, "Voronoi_volume_A3": 16.6, "Bader_charge_e": 0.01}, "top_over_the_lowest_form_eV": {"r²SCAN": 2.03}}, {"hop": 9, "between_forms": ["one that isn't listed", "one that isn't listed"], "atoms_that_move_A": [["Ir", 1.54]], "Ir_at_the_top": {"height_A": 0.96, "neighbours_A": {"Ir": [2.54, 2.55, 2.57, 2.59, 2.72, 2.73, 2.75]}, "next_atom_beyond_those_A": 3.16, "Voronoi_volume_A3": 16.6, "Bader_charge_e": 0.02}, "top_over_the_lowest_form_eV": {"r²SCAN": 2.04}}, {"hop": 10, "between_forms": ["G", "I"], "atoms_that_move_A": [["Ir", 1.51]], "Ir_at_the_top": {"height_A": 0.95, "neighbours_A": {"Ir": [2.53, 2.55, 2.56, 2.59, 2.7, 2.71, 2.81]}, "next_atom_beyond_those_A": 3.12, "Voronoi_volume_A3": 16.5, "Bader_charge_e": 0.01}, "top_over_its_two_ends_eV": {"r²SCAN": [0.72, 0.33]}, "top_over_the_lowest_form_eV": {"r²SCAN": 2.05}}], "lowest_route_along_[310]": {"hops_in_a_repeat": 17, "repeat_A": {"[310]": 6.08, "[-130]": 0.0}, "highest_hop": 8, "migration_barrier_eV": {"r²SCAN": 2.03, "PBEsol": 2.11, "RPBE": 1.96}}, "lowest_route_along_[-130]": {"hops_in_a_repeat": 18, "repeat_A": {"[310]": 0.0, "[-130]": 6.08}, "highest_hop": 10, "migration_barrier_eV": {"r²SCAN": 2.05, "PBEsol": 2.12, "RPBE": 1.98}}}, {"defect": "Sn as an interstitial, or on a site beside an interstitial Ir atom", "not_calculated": "The learned potential put this defect's forms, and any routes that it found, over 1 eV above another's."}], "result": {"in the perfect crystal": {"carried_in_r²SCAN_by": "Sn in place of Ir, with one Ir vacancy", "activation_energy_eV": {"r²SCAN": 3.88, "PBEsol": 4.21, "RPBE": 3.62}}, "along [310]": {"carried_in_r²SCAN_by": "Sn in place of Ir, with one Ir vacancy", "activation_energy_eV": {"r²SCAN": 2.49, "PBEsol": 2.63, "RPBE": 2.31}}, "along [-130]": {"carried_in_r²SCAN_by": "Sn in place of Ir, with one Ir vacancy", "activation_energy_eV": {"r²SCAN": 2.51, "PBEsol": 2.64, "RPBE": 2.32}}, "segregation_energy_eV_negative_if_bound": {"r²SCAN": -0.86, "PBEsol": -0.93, "RPBE": -0.86}, "easiest_top_over_the_lowest_state_in_the_perfect_crystal_eV": {"r²SCAN": 1.63, "PBEsol": 1.7, "RPBE": 1.45}, "easiest_direction_less_the_perfect_crystal_eV": {"r²SCAN": -1.39, "PBEsol": -1.58, "RPBE": -1.31}, "agreement": "The methods agree on the sign. In r²SCAN, PBEsol and RPBE the activation energy is lower along the boundary. They span 0.27 eV, or 17% of the largest.", "with_the_segregation_energy_counted": {"about": "That difference plus the segregation energy is the change in the activation energy of the flux of Sn, while it's dilute and in equilibrium with the perfect crystal. A strongly bound one soon fills its sites, and then gains less.", "easiest_direction_less_the_perfect_crystal_eV": {"r²SCAN": -2.25, "PBEsol": -2.51, "RPBE": -2.17}, "agreement": "The methods agree on the sign. In r²SCAN, PBEsol and RPBE that flux has a lower activation energy along the boundary. They span 0.34 eV, or 14% of the largest."}, "log10_rates": {"about": "The common logarithm of (kT/h) exp(−E/kT), per second, with that activation energy as E. The prefactor is assumed, and entropies and correlation are left out, so it may be off by a few powers of ten.", "at_100_C": {"easiest direction": {"r²SCAN": -20.7, "PBEsol": -22.6, "RPBE": -18.3, "spread": 4.3}, "perfect crystal": {"r²SCAN": -39.5, "PBEsol": -44.0, "RPBE": -36.0, "spread": 8.0}}, "at_400_C": {"easiest direction": {"r²SCAN": -5.5, "PBEsol": -6.5, "RPBE": -4.1, "spread": 2.4}, "perfect crystal": {"r²SCAN": -15.9, "PBEsol": -18.4, "RPBE": -14.0, "spread": 4.4}}}}, "structures": {"of": "Sn in place of Ir, with one Ir vacancy, at the boundary, relaxed in r²SCAN", "cell_A": [[6.0794, 6.0794, 0.0], [-6.0794, 6.0794, 0.0], [-1.2228, -2.4329, 27.4378]], "boundary_at_z_A": 13.72, "symbols": "Ir Ir Ir Ir Ir Ir Ir Ir Ir Ir Ir Ir Ir Ir Ir Ir Ir Ir Ir Ir Ir Ir Ir Ir Ir Ir Ir Ir Ir Ir Ir Ir Ir Ir Ir Ir Ir Ir Ir Ir Ir Ir Ir Ir Ir Ir Ir Ir Ir Ir Ir Ir Ir Ir Ir Ir Ir Ir Ir Ir Ir Ir Ir Ir Ir Ir Ir Ir Ir Ir Ir Ir Ir Ir Ir Ir Ir Ir Ir Ir Ir Ir Ir Ir Ir Ir Ir Ir Ir Ir Ir Ir Ir Ir Ir Ir Ir Ir Ir Ir Ir Ir Ir Ir Ir Ir Ir Ir Ir Ir Ir Ir Ir Ir Ir Ir Ir Ir Ir Ir Ir Ir Ir Ir Ir Ir Ir Ir Ir Ir Ir Ir Ir Ir Ir Ir Ir Ir Sn", "lowest_form_A": [[-0.0, 0.0, 0.86], [2.44, 1.23, 1.17], [3.64, 4.85, 1.17], [4.85, 2.44, 1.17], [1.23, 3.64, 1.17], [4.26, -0.62, 26.27], [-0.62, 1.84, 26.27], [0.59, -1.84, 26.27], [3.05, 3.05, 26.27], [1.82, 0.61, 26.57], [-0.0, 6.08, 0.86], [2.44, 7.31, 1.17], [3.64, 10.93, 1.17], [4.85, 8.52, 1.17], [1.23, 9.71, 1.17], [4.26, 5.46, 26.27], [-0.62, 7.92, 26.27], [0.59, 4.24, 26.27], [3.05, 9.13, 26.27], [1.82, 6.69, 26.57], [0.6, 1.8, 3.0], [5.47, 4.26, 3.0], [1.81, 5.47, 3.01], [4.26, 0.6, 3.01], [3.04, 3.04, 3.05], [1.2, 3.64, 4.95], [2.43, 1.2, 4.95], [3.64, 4.87, 4.94], [4.87, 2.43, 4.95], [-0.01, -0.01, 4.95], [5.44, 4.24, 6.87], [0.61, 1.81, 6.87], [3.03, 3.03, 6.87], [1.8, 5.45, 6.88], [4.25, 0.61, 6.87], [-0.01, -0.02, 8.79], [1.2, 3.62, 8.8], [4.86, 2.42, 8.8], [3.63, 4.85, 8.8], [2.42, 1.19, 8.81], [3.01, 2.98, 10.72], [1.8, -0.61, 10.73], [5.45, 4.25, 10.73], [0.61, 1.78, 10.75], [4.24, 0.61, 10.74], [4.83, 2.44, 12.56], [3.59, 4.81, 12.56], [1.22, 3.6, 12.57], [-0.07, -0.02, 12.79], [3.06, 3.11, 14.66], [0.62, 4.28, 14.91], [-0.57, 1.82, 14.88], [4.3, -0.58, 14.89], [4.86, 3.67, 16.71], [1.25, 2.42, 16.69], [3.64, 1.23, 16.71], [2.43, -1.2, 16.7], [0.05, 0.04, 16.72], [3.05, 3.05, 18.64], [4.25, -0.59, 18.65], [0.62, 4.26, 18.65], [-0.59, 1.84, 18.64], [1.84, 0.62, 18.64], [4.87, 3.67, 20.57], [2.44, -1.21, 20.57], [3.66, 1.23, 20.57], [1.22, 2.44, 20.57], [0.01, 0.0, 20.58], [3.04, 3.05, 22.49], [-0.61, 1.82, 22.5], [0.62, -1.82, 22.5], [4.26, -0.59, 22.5], [1.83, 0.62, 22.5], [4.86, 3.65, 24.4], [2.43, -1.2, 24.44], [3.64, 1.22, 24.44], [1.22, 2.43, 24.44], [0.01, 0.01, 24.44], [0.6, 7.89, 3.0], [5.47, 10.34, 3.0], [1.81, 11.55, 3.01], [4.26, 6.68, 3.01], [3.04, 9.12, 3.05], [1.2, 9.72, 4.95], [2.42, 7.28, 4.95], [3.64, 10.95, 4.95], [4.87, 8.5, 4.95], [-0.01, 6.07, 4.95], [5.45, 10.32, 6.86], [0.61, 7.9, 6.88], [3.04, 9.1, 6.88], [1.81, 11.52, 6.87], [4.24, 6.68, 6.88], [-0.01, 6.06, 8.8], [1.19, 9.71, 8.8], [4.86, 8.5, 8.79], [3.63, 10.95, 8.8], [2.42, 7.26, 8.79], [3.04, 9.1, 10.68], [1.78, 5.45, 10.74], [5.46, 10.33, 10.73], [0.58, 7.88, 10.74], [4.26, 6.66, 10.72], [4.84, 8.49, 12.53], [2.44, 7.3, 12.55], [3.62, 10.9, 12.55], [1.22, 9.71, 12.55], [-0.03, 6.07, 12.82], [3.04, 9.15, 14.62], [1.81, 6.69, 14.89], [0.6, 10.37, 14.88], [-0.6, 7.9, 14.89], [4.31, 5.53, 14.88], [4.87, 9.74, 16.71], [1.23, 8.53, 16.71], [3.67, 7.33, 16.71], [2.45, 4.87, 16.72], [0.01, 6.09, 16.76], [3.05, 9.13, 18.64], [4.26, 5.49, 18.64], [0.62, 10.34, 18.64], [-0.6, 7.93, 18.64], [1.85, 6.7, 18.66], [4.87, 9.74, 20.57], [2.45, 4.88, 20.57], [3.66, 7.33, 20.56], [1.2, 8.51, 20.57], [0.01, 6.07, 20.57], [3.03, 9.13, 22.49], [-0.61, 7.9, 22.5], [0.63, 4.26, 22.5], [4.26, 5.49, 22.5], [1.83, 6.7, 22.5], [4.86, 9.73, 24.4], [2.43, 4.88, 24.43], [3.63, 7.3, 24.44], [1.22, 8.51, 24.44], [0.01, 6.08, 24.44], [2.22, 0.84, 13.7]], "top_of_the_easiest_route_A": [[-0.0, 0.0, 0.86], [2.44, 1.23, 1.17], [3.64, 4.85, 1.17], [4.85, 2.44, 1.17], [1.23, 3.64, 1.17], [4.26, -0.62, 26.27], [-0.62, 1.84, 26.27], [0.59, -1.84, 26.27], [3.05, 3.05, 26.27], [1.82, 0.61, 26.57], [-0.0, 6.08, 0.86], [2.44, 7.31, 1.17], [3.64, 10.93, 1.17], [4.85, 8.52, 1.17], [1.23, 9.71, 1.17], [4.26, 5.46, 26.27], [-0.62, 7.92, 26.27], [0.59, 4.24, 26.27], [3.05, 9.13, 26.27], [1.82, 6.69, 26.57], [0.63, 1.8, 3.0], [5.49, 4.25, 3.0], [1.83, 5.46, 3.01], [4.29, 0.59, 3.0], [3.06, 3.03, 3.04], [1.25, 3.62, 4.95], [2.47, 1.18, 4.94], [3.68, 4.85, 4.94], [4.91, 2.41, 4.95], [0.04, -0.03, 4.95], [5.52, 4.22, 6.88], [0.68, 1.78, 6.87], [3.1, 3.0, 6.88], [1.88, 5.42, 6.87], [4.31, 0.57, 6.86], [0.07, -0.07, 8.78], [1.28, 3.6, 8.81], [4.94, 2.36, 8.78], [3.7, 4.82, 8.81], [2.5, 1.15, 8.8], [3.14, 2.96, 10.69], [1.94, -0.68, 10.71], [5.54, 4.19, 10.7], [0.7, 1.73, 10.71], [4.36, 0.53, 10.73], [4.93, 2.42, 12.55], [2.63, 1.04, 12.72], [3.82, 4.78, 12.65], [0.14, -0.12, 12.6], [2.93, 3.01, 14.73], [0.99, 1.11, 14.67], [0.47, 4.31, 14.93], [4.2, -0.51, 14.86], [4.75, 3.73, 16.68], [1.14, 2.51, 16.79], [3.54, 1.27, 16.71], [2.32, -1.15, 16.66], [-0.13, 0.08, 16.77], [2.97, 3.1, 18.65], [4.15, -0.56, 18.64], [0.53, 4.32, 18.66], [-0.68, 1.89, 18.66], [1.76, 0.65, 18.64], [4.8, 3.69, 20.56], [2.37, -1.18, 20.58], [3.59, 1.25, 20.57], [1.16, 2.46, 20.58], [-0.06, 0.03, 20.58], [2.99, 3.08, 22.49], [-0.65, 1.84, 22.5], [0.58, -1.8, 22.5], [4.22, -0.57, 22.5], [1.78, 0.64, 22.5], [4.84, 3.66, 24.4], [2.41, -1.19, 24.44], [3.61, 1.23, 24.44], [1.2, 2.44, 24.44], [-0.01, 0.01, 24.43], [0.62, 7.88, 3.0], [5.49, 10.33, 3.0], [1.84, 11.54, 3.01], [4.29, 6.67, 3.0], [3.06, 9.1, 3.04], [1.24, 9.7, 4.95], [2.47, 7.26, 4.94], [3.68, 10.92, 4.95], [4.92, 8.48, 4.94], [0.04, 6.05, 4.94], [5.52, 10.29, 6.86], [0.67, 7.86, 6.87], [3.1, 9.07, 6.88], [1.88, 11.49, 6.87], [4.31, 6.66, 6.87], [0.09, 6.02, 8.8], [1.29, 9.66, 8.81], [4.95, 8.46, 8.8], [3.72, 10.9, 8.78], [2.51, 7.25, 8.78], [3.16, 9.02, 10.73], [1.9, 5.44, 10.73], [5.54, 10.26, 10.72], [0.68, 7.83, 10.75], [4.35, 6.62, 10.74], [4.96, 8.44, 12.75], [2.54, 7.23, 12.62], [3.73, 10.82, 12.56], [1.32, 9.66, 12.56], [0.06, 6.11, 12.83], [3.01, 9.09, 14.67], [1.74, 6.71, 14.94], [0.43, 10.53, 14.83], [-0.68, 7.96, 14.94], [4.46, 6.53, 14.49], [4.76, 9.79, 16.72], [1.15, 8.6, 16.69], [3.58, 7.38, 16.77], [2.37, 4.89, 16.71], [-0.09, 6.14, 16.76], [2.95, 9.19, 18.64], [4.17, 5.52, 18.64], [0.53, 10.38, 18.63], [-0.68, 7.96, 18.64], [1.76, 6.74, 18.66], [4.82, 9.78, 20.57], [2.38, 4.91, 20.58], [3.58, 7.36, 20.57], [1.13, 8.56, 20.57], [-0.05, 6.13, 20.57], [2.99, 9.15, 22.5], [-0.66, 7.92, 22.5], [0.58, 4.28, 22.5], [4.21, 5.51, 22.5], [1.78, 6.72, 22.5], [4.84, 9.74, 24.4], [2.41, 4.89, 24.44], [3.61, 7.31, 24.44], [1.2, 8.52, 24.44], [-0.01, 6.09, 24.44], [1.34, 3.56, 12.63]]}, "run_times": ["search for forms and paths on the learned potential PET-MAD, 17 runs (107 to 140 atoms): 2 to 4,527 s each on 8 vCPUs (AMD EPYC, Intel Xeon).", "search for forms and paths on the learned potential PET-MAD, 2 runs (139 to 141 atoms): 5,629 to 8,332 s each on 16 vCPUs (AMD EPYC, Intel Xeon).", "force constants on the learned potential PET-MAD, from which DFT's optimiser starts, 18 runs (139 to 140 atoms): 41 to 213 s each on 8 vCPUs (AMD EPYC, Intel Xeon).", "r²SCAN relaxations of forms, paths and saddles in the DFT code, 22 runs (139 to 140 atoms): 15 to 104 s each on one H100.", "r²SCAN single point, with a search for lower electronic states, in the DFT code, 25 runs (107 to 140 atoms): 47 to 69 s each on one H100.", "PBEsol stresses of the perfect crystal, for its lattice, in the DFT code (1 atoms): 5 s on 16 vCPUs (AMD EPYC).", "PBEsol single point, with a search for lower electronic states, in the DFT code, 8 runs (139 to 140 atoms): 23 to 36 s each on one H100.", "RPBE stresses of the perfect crystal, for its lattice, in the DFT code (1 atoms): 5 s on 16 vCPUs (AMD EPYC).", "RPBE single point, with a search for lower electronic states, in the DFT code, 8 runs (139 to 140 atoms): 22 to 27 s each on one H100.", "r²SCAN single point, with a search for lower electronic states, in the DFT code, 2 runs (108 to 140 atoms): 49 to 59 s each on one H200.", "PBEsol single point, with a search for lower electronic states, in the DFT code (140 atoms): 21 s on one H200.", "RPBE single point, with a search for lower electronic states, in the DFT code (140 atoms): 24 s on one H200.", "r²SCAN relaxations of forms, paths and saddles in the DFT code, 5 runs (107 to 108 atoms): 376 to 874 s each on 8 vCPUs (AMD EPYC 9755).", "PBEsol single point, with a search for lower electronic states, in the DFT code, 4 runs (107 to 108 atoms): 214 to 252 s each on 8 vCPUs (AMD EPYC, AMD EPYC 9755).", "RPBE single point, with a search for lower electronic states, in the DFT code, 4 runs (107 to 108 atoms): 233 to 444 s each on 8 vCPUs (AMD EPYC, AMD EPYC 9755)."]}